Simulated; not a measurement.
{"formula": "K3InW2O9", "space_group": "P-3m1", "property": "relaxed structure and formation energy", "method": {"name": "r²SCAN", "program": "dft", "known_error": "On oxides and halides in our tests, it missed measured formation enthalpies by 0.07 eV per atom and volumes by 1% on average. Its competing phases and elements may have used any of our builds. Put on one zero, their energies agreed within 0.13 meV per atom in nine of ten, but about one magnetic run in fifty ended in another state."}, "notes": ["A learned potential took the relaxation's first steps, and DFT finished it. No distortion of lower symmetry was looked for, except any that an order of spins or orbitals brings, so the crystal may be unstable against one.", "The values with spin–orbit coupling rest on a further run, with no atom moved. All the others leave it out.", "The hull is built from a list of measured and predicted phases of these elements, in the same method. Most of those were relaxed by a learned potential and then loosely by DFT, which in a few left the potential's cell as it was.", "In our tests the cohesive energies of 22 transition metals missed by 0.4 eV per atom on average, and a compound carries its elements' errors in proportion.", "A label such as K1 counts that element's sites, in the structure's order.", "The formation energy is relative to bcc K, tetragonal In, bcc W and O₂ molecules.", "Our list of phases has no other structure of this formula, so none was compared.", "The gap in r²SCAN is typically 20 to 30% too narrow, by our tests.", "With spin–orbit coupling a gap in r²SCAN is usually too narrow, so it needn't be nearer the real one than the gap without."], "values": {"formation_energy_eV_per_atom": -2.269, "energy_above_hull_meV_per_atom": 25, "cohesive_energy_eV_per_atom": 5.37, "band_gap_eV": 2.67, "gap_is_direct": false, "least_direct_gap_eV": 2.79, "density_g_per_cm3": 6.4, "volume_Å3_per_atom": 12.87, "magnetic_order": "none", "formation_energy_with_spin_orbit_eV_per_atom": -2.261, "band_gap_with_spin_orbit_eV": 2.56, "least_direct_gap_with_spin_orbit_eV": 2.69, "dimensions_of_bonding": 3, "is_polar": false, "nearest_neighbours_Å": {"W–O": 1.85, "In–O": 2.14, "K–O": 2.8}, "neighbours": {"K1": "12 O (6 at 2.80 and 6 at 2.83 Å) [KO₁₂ cuboctahedron]", "K2": "12 O (9 at 2.83 and 3 at 2.90 Å) [KO₁₂ cuboctahedron]", "In": "6 O at 2.14 Å [InO₆ octahedron]", "W": "6 O (3 at 1.85 and 3 at 2.02 Å) [WO₆ octahedron]", "O1": "2 W at 2.02 Å (180° apart) and 4 K at 2.83 Å", "O2": "1 W at 1.85 Å, 1 In at 2.14 Å (W–O–In 177°) and 4 K (1 at 2.80, 2 at 2.83 and 1 at 2.90 Å)"}, "shortest_distances_of_other_pairs_Å": {"K–W": 3.46, "K–In": 3.47, "In–W": 4.0}, "lowest_mixture_of_other_formulas": [{"formula": "K2WO4", "space_group": "C2/m", "share_of_atoms": 0.467, "formation_energy_eV_per_atom": -2.372, "structure_is_from": "the Materials Project"}, {"formula": "K2W2O7", "space_group": "P2_1/c", "share_of_atoms": 0.367, "formation_energy_eV_per_atom": -2.396, "structure_is_from": "the Materials Project"}, {"formula": "In2O3", "space_group": "Ia-3", "share_of_atoms": 0.167, "formation_energy_eV_per_atom": -1.851, "structure_is_from": "the Materials Project"}], "energy_above_that_mixture_meV_per_atom": 25}, "structure": {"cell": {"a": 5.657, "c": 6.966}, "sites": [["K", "1a", 0, 0, 0], ["K", "2d", "1/3", "2/3", 0.332], ["In", "1b", 0, 0, 0.5], ["W", "2d", "1/3", "2/3", 0.8303], ["O", "3e", 0.5, 0, 0], ["O", "6i", 0.1757, 0.8243, 0.6836]], "relaxed_in": "r²SCAN", "before_relaxation": {"source": "a calculated one from the Alexandria database", "space_group": "P-3m1", "cell": {"a": 5.747, "c": 7.084}, "sites": [["K", "1a", 0, 0, 0], ["K", "2d", "1/3", "2/3", 0.3344], ["In", "1b", 0, 0, 0.5], ["W", "2d", "1/3", "2/3", 0.8313], ["O", "3e", 0.5, 0, 0], ["O", "6i", 0.175, 0.825, 0.6833]]}}, "notes_on_the_results": {"notes": ["Through its 6 O, In shares corners with 6 W. Through its 6 O, W shares corners with 3 In and 3 W (W–O–W 180°). That count leaves out K.", "No moments survive from a start with parallel spins.", "The band gap is indirect, from A to Γ. The least direct gap lies at Γ."]}, "run_times": {"relaxation_and_ground_state": ["The learned potential PET-MAD, first guess at the structure, which DFT may not use (15 atoms): 13 s on 4 vCPUs (AMD EPYC).", "r²SCAN single point, 3 runs (15 atoms): from 8 s (36 k-points) to 25 s (243 k-points) on 4 vCPUs (Intel Xeon), summing to 47 s.", "r²SCAN relaxation (15 atoms, 4×4×4 k-mesh, 5 steps): 12 s on 4 vCPUs (Intel Xeon).", "r²SCAN single point with band energies, 3 runs (15 atoms, 4×4×4 k-mesh): from 9 s (bands at 6 k-points) to 22 s (bands at 39 k-points) on 4 vCPUs (Intel Xeon), summing to 41 s.", "r²SCAN+SOC single point with band energies, 2 runs (15 atoms, 36 k-points): 8 s (bands at 9 k-points) and 10 s (with a search for the band edges over many further k-points) on 16 vCPUs (Intel Xeon).", "Together these used 12 vCPU-minutes."]}}